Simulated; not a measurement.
{"formula": "Co2Ta9S6", "space_group": "P-62m", "property": "dilute substitutional solute", "of": {"solute": "Hf"}, "method": {"name": "r²SCAN supercell, relaxed in a fixed cell and corrected for its strain", "program": "dft", "known_error": "In pure non-magnetic metals, plain r²SCAN missed 22 measured heats of solution by 0.13 eV on average and up to 0.5, 32 changes of volume by 0.6 Å³ and up to 3.8, with transition metals' the worst, and 18 bindings with a vacancy by 0.07 eV and up to 0.2, and all three heats at saturation were 0.3 to 0.7 eV too high; no compound was checked; no magnet was checked in this functional."}, "notes": ["An element's sites are numbered in the order in which the structure lists them.", "The values leave out spin–orbit coupling.", "The remaining notes are on the crystal's structure and ground state.", "A measured crystal that otherwise matches it is reported with a distortion to a lower symmetry, which the calculated one lacks.", "r²SCAN can give a metal moments that are too large, or that the real one lacks, and can choose the wrong order."], "caution": "Some of these results are doubtful; see the notes after them.", "structure": {"cell": {"a": 10.224, "c": 3.346}, "sites": [["Co", "2c", "1/3", "2/3", 0], ["Ta", "3f", 0.4556, 0, 0], ["Ta", "6k", 0.2002, 0.737, 0.5], ["S", "3f", 0.7037, 0, 0], ["S", "3g", 0.2728, 0, 0.5]], "relaxed_in": "r²SCAN", "starting_structure": "a calculated one from the Materials Project"}, "values": {"replaces": "Ta", "site": ["Ta", "6k", 0.2002, 0.737, 0.5], "heat_of_solution_from_its_element_eV": -1.06, "chemical_potential_of_the_replaced_atom_for_that_heat_from_its_element_eV": -0.36, "heat_of_solution_at_saturation_eV": 0.49, "change_of_volume_Å3_per_solute_atom": 3.8}, "ground_state": {"method": "r²SCAN", "program": "dft", "energy_above_hull_meV_per_atom": 0, "magnetic_order": "antiferromagnetic"}, "notes_on_the_results": {"notes": ["One atom of Hf took the place of one of Ta or S or Co in an antiferromagnetic supercell of 68 atoms that repeats every 10.8 Å, and the atoms were relaxed in the fixed cell. Each of ten unlike sites was calculated.", "Its heat of solution on Ta2 is −1.06 eV, counted from hcp Hf (space group P6_3/mmc), so dissolving it gives off heat. That is for the growth of the host that favours the solute most, with a chemical potential, counted from the element at 0 K, of −0.36 eV for Ta, in equilibrium with solid TaCo from the Materials Project and solid Ta₂S₃ (structure by analogy). The heat would be −1.04 eV on Ta2, −1.04 eV on Ta2, −0.85 eV on Ta1, −0.83 eV on Ta1, 1.04 eV on S1, 1.12 eV on S1, 2.31 eV on S2, 2.33 eV on S2 and 2.75 eV on Co, in the growth that favours each. So those differences needn't be site preferences. The Hf prefers the site of Ta2 to that of S1 by 2.44 eV where the host is grown poorest in Ta, and the site of Ta2 to that of S1 by 1.80 eV where it is poorest in S or Co. At saturation the heat on Ta2 is 0.49 eV, with chemical potentials, counted from the elements at 0 K, of −1.32 eV for Hf and −0.13 eV for Ta, in equilibrium with solid TaCo from the Materials Project, solid Ta₂Co from the Materials Project and solid HfS from the Materials Project. The higher the heat at saturation, the less dissolves.", "With the Hf on Ta2, relaxing moves the nearest atoms: 3 S by 0.06 Å outwards; 2 Co by 0.01 Å outwards. The Hf ends 0.07 Å off the site, and as nearest neighbours has 3 S at 2.44 to 2.54 Å and 2 Co at 2.53 Å. By the cell's stress and the host's bulk modulus, each atom of Hf would swell the crystal by 3.8 Å³, or 21% of a mean atom's volume. The Hf has next to no moment.", "On Ta2 the Hf would change the volume by +3.8 Å³, has next to no moment, and has 3 S at 2.44 to 2.54 Å and 2 Co at 2.54 Å. On Ta2 it would change the volume by +3.8 Å³, has next to no moment, and has 3 S at 2.44 to 2.54 Å and 2 Co at 2.54 Å. On Ta1 it would change the volume by +2.5 Å³, has next to no moment, and has 3 S at 2.56 to 2.60 Å and 2 Co at 2.96 Å. On Ta1 it would change the volume by +2.6 Å³, has next to no moment, and has 3 S at 2.56 to 2.60 Å and 2 Co at 2.96 Å. On S1 it would change the volume by −7.6 Å³, ends 1.10 Å off the site, has next to no moment, and has 4 S at 2.83 Å and 4 Ta at 3.03 Å.", "With the Hf on Co, a check fails. It changes the moments of atoms over 5.2 Å away by up to 0.7 μB, so the supercell has left the crystal's magnetic state. That bears only on a much dearer site's figure.", "No site between the atoms was calculated. Each cell was relaxed again after the Hf had been pushed 0.3 Å off its place, so that no symmetry could hold it. That gained no more than 0.02 eV. A lower form may still have been missed. Zero-point motion and the entropy of vibrations are left out.", "The remaining notes are on the crystal's structure and ground state.", "In its magnetic order, a distortion shifts atoms by up to 0.01 Å, which is averaged out in the structure that is given."]}, "run_times": {"this_property": ["Choice of a supercell: 1 s on 16 vCPUs (AMD EPYC).", "r²SCAN single point, 13 runs (spin-polarised): from 5.5 min (34 atoms, 288 k-points) to 23 min (68 atoms, 144 k-points) on 16 vCPUs (AMD EPYC), summing to 2.5 h.", "r²SCAN relaxation in a fixed cell, 30 runs (68 atoms, 16 k-points, spin-polarised): from 1.8 min (4 steps) to 8.7 min (12 steps) on 16 vCPUs, summing to 1.8 h.", "Together these used 70 vCPU-hours.", "Its runs, timed or not, include those on the perfect crystal, but not any shared ones behind its elements' energies and its competing phases."]}}